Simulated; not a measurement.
{"material": "amorphous SiO₂/largely crystalline HfO₂ with an oxide layer of 50% La and 50% Sm", "family": "dipole layers between amorphous silica and largely crystalline hafnia", "design": {"dopant": "La", "codopant": "Sm", "share": 50}, "added_cations_1e14_per_cm2": {"La": 3.63, "Sm": 3.63}, "method": "Learned potentials made this structure. NEP89 quenched the two films, and PET-MAD relaxed them, and then, with every mass set to 25 u, melted the middle of the stack at 5000 K, held it at 3200 K for 4.5 ps, cooled it to 1400 K in 9 ps and then to 100 K, and relaxed it. r²SCAN in our DFT code at 500 eV (PAW, Γ point, dipole correction) then relaxed it for up to 12 steps, towards 0.12 eV/Å. Atoms tagged 0 stayed where the potentials put them, and those tagged 2 moved as one body. The undoped stacks' and crystalline oxides' values were calculated beforehand in our DFT code, with the same PAW files. A threshold shift is the vacuum step of a blank, which is the same stack with a layer of HfO₂, less this stack's. The learned potential is poor for open 4f shells, so it melted Y in place of Sm, and only the DFT relaxation tells the two apart. There Sm is trivalent, with its 4f electrons held in the core, so their levels are left out of the gap.", "check_against_measurements": "This method missed its check: for six elements, differences between mean shifts were 0.32 V off, where 0.25 was allowed and predicting no change gives 0.44. That supports a large change's direction, and not its size. The other quantities are unchecked. No measured shift was compared for Sm.", "limits": "There is no silicon channel, gate metal or fixed charge, and the layer was put at the interface by hand. The potentials have no explicit long-range electrostatics. PET-MAD's energies favour large dipoles more than r²SCAN's do, so it probably exaggerates differences between layers. The slab's free faces can set its gap. The melt's height is fixed by an assumed volume for each oxide, which the added thickness mostly repeats.", "note": "This is one small glass. Its step scatters from glass to glass by 0.6 to 1.2 V, depending on the layer, so only the mean of many is a prediction. A state's shares are as our DFT code divides it among the atoms, and another division would give other shares.", "caution": "Some of these results are doubtful; see the notes after them.", "zero_of_the_shifts": "The blank only adds HfO₂ to HfO₂, which should shift nothing, yet its vacuum step lies 0.26 ± 0.05 V from that of the stack with no layer, for an unknown cause. So the zero of these shifts is unsure by about that much, and those from the blank were mostly more negative than the measured ones.", "threshold_shift_of_all_cells_V": {"mean": -0.546, "standard_error": 0.072, "cells": 128, "mean_from_the_stack_with_no_layer": -0.282}, "r2SCAN": {"vacuum_step_hafnia_less_silica_eV": -1.35, "slab_gap_eV": 3.856, "highest_filled_state_shares": {"O": 0.95, "Si": 0.03, "Hf": 0.0, "Sm": 0.01, "La": 0.01}, "lowest_empty_state_shares": {"O": 0.44, "Si": 0.0, "Hf": 0.53, "Sm": 0.03, "La": 0.0}, "threshold_shift_V": 0.061, "largest_force_left_eV_per_angstrom": 0.117, "dopants": {"La": {"effective_coordination_number": 4.46, "oxygen_bond_angstrom": 2.413, "share_of_its_oxygens_on_Si": 0.63, "share_of_its_oxygens_on_Hf": 0.53}, "Sm": {"effective_coordination_number": 5.71, "oxygen_bond_angstrom": 2.35, "share_of_its_oxygens_on_Si": 0.43, "share_of_its_oxygens_on_Hf": 0.52}}, "Si_O_Si_bridges": 37, "oxygens_on_one_Si": 22, "O_O_bonds": 0}, "structure_from_the_learned_potentials": {"cell_angstrom": [10.5, 10.5, 29.0], "elements": "O O O Si O Si Si Si Si O O O Si O O Si O O Si O Si O O Si O Si O Si O Si O O O O O Si O O Si O Si O O O O O O Si O O O O O O O Si O Si Si Si Si O Si O O O O O Si O O O O Hf O Hf Hf O O O O O O O O O Hf Hf O O O Hf O Hf O O O O Hf O Hf O O O Hf O Hf Hf O O O O Hf Hf Hf O Hf Hf O Hf O O O Hf Hf Hf O O O Hf O Hf O O O O O O O O Hf O O O Sm O O Sm La O La O O La O O O O O O Sm La O Sm", "tags": "10100111100101111100001100001000111111010101001000010001111010110101010022122122122221112121112222212211211121221221111211112212122111212111122211111111111111111111", "positions_angstrom": [[2.654, 5.229, 10.172], [8.64, 5.703, 7.339], [4.999, 9.628, 12.034], [5.654, 4.928, 6.53], [6.681, 10.021, 8.639], [6.131, 1.03, 8.964], [9.139, 8.371, 10.671], [0.922, 0.634, 14.647], [1.551, 4.763, 9.088], [6.353, 4.644, 7.976], [8.553, 8.902, 7.221], [4.247, 8.945, 14.521], [1.719, 0.686, 8.32], [6.399, 3.753, 14.224], [10.017, 5.586, 11.927], [4.615, 0.67, 11.651], [6.488, 2.091, 17.922], [2.52, 9.846, 8.913], [2.967, 1.622, 5.751], [2.766, 3.223, 5.44], [8.082, 9.222, 8.718], [2.188, 3.916, 7.809], [6.621, 9.88, 17.74], [4.135, 8.553, 12.924], [8.873, 7.211, 5.192], [7.969, 4.474, 8.186], [9.904, 9.843, 5.18], [2.728, 4.519, 6.394], [8.131, 7.749, 9.489], [0.227, 0.651, 5.721], [0.451, 7.987, 6.562], [4.494, 1.259, 5.258], [8.092, 5.884, 13.742], [8.976, 9.892, 9.958], [8.056, 4.515, 9.781], [3.359, 8.446, 8.934], [1.178, 1.301, 9.677], [3.075, 0.861, 11.944], [8.563, 2.838, 5.798], [4.943, 0.913, 10.052], [8.208, 5.837, 5.768], [7.187, 2.042, 9.768], [2.876, 1.287, 7.345], [0.933, 3.347, 12.354], [8.455, 3.114, 7.412], [5.592, 3.574, 5.664], [3.034, 7.815, 10.383], [9.53, 8.482, 6.008], [0.432, 0.506, 7.337], [6.58, 5.996, 5.721], [1.726, 0.815, 5.059], [0.228, 8.299, 10.865], [4.114, 5.325, 6.655], [0.811, 6.047, 8.348], [7.326, 1.817, 5.383], [9.23, 6.69, 12.953], [5.576, 1.653, 12.594], [5.459, 3.255, 12.973], [6.574, 0.852, 16.869], [1.43, 6.865, 7.096], [7.521, 3.297, 10.74], [1.761, 5.754, 5.945], [10.307, 3.996, 11.446], [0.29, 4.076, 9.896], [8.563, 4.352, 5.113], [4.713, 7.086, 12.545], [5.712, 1.647, 7.497], [4.935, 8.098, 8.889], [5.797, 2.002, 5.926], [8.434, 7.784, 12.01], [2.737, 7.598, 7.726], [9.898, 2.016, 5.417], [8.3, 2.953, 22.128], [9.774, 9.952, 23.512], [7.076, 7.612, 15.81], [9.776, 2.952, 23.512], [1.937, 8.202, 22.409], [0.306, 3.15, 18.046], [0.57, 4.7, 23.88], [3.05, 6.452, 22.124], [4.339, 3.85, 18.843], [5.771, 6.454, 21.931], [8.629, 1.204, 23.941], [3.378, 4.702, 23.939], [8.298, 6.456, 22.128], [2.396, 4.414, 16.022], [5.549, 2.494, 19.619], [3.483, 10.49, 15.674], [0.569, 8.203, 23.883], [4.75, 8.608, 19.229], [5.77, 9.953, 21.931], [6.171, 9.878, 19.838], [3.646, 8.895, 17.027], [8.068, 6.486, 19.712], [0.523, 2.952, 21.924], [5.818, 1.202, 23.887], [3.052, 2.953, 22.124], [8.629, 8.205, 23.941], [4.524, 2.951, 23.514], [4.508, 0.752, 19.56], [7.187, 1.204, 22.416], [3.376, 1.203, 23.938], [2.311, 1.522, 14.685], [0.086, 7.068, 16.417], [7.188, 4.704, 22.414], [0.037, 9.696, 17.915], [3.539, 5.014, 17.479], [0.902, 6.498, 19.688], [0.521, 9.951, 21.925], [1.378, 4.712, 20.371], [0.521, 6.453, 21.926], [8.63, 4.705, 23.94], [5.629, 7.929, 17.223], [7.185, 8.204, 22.418], [1.939, 4.701, 22.409], [1.65, 0.513, 19.785], [2.051, 3.755, 14.003], [0.631, 1.212, 17.859], [7.608, 4.602, 20.309], [4.521, 9.952, 23.515], [1.809, 8.411, 20.095], [7.013, 1.182, 20.355], [9.731, 5.507, 18.91], [6.919, 5.592, 15.286], [1.938, 1.203, 22.408], [9.774, 6.453, 23.512], [7.269, 8.319, 20.368], [5.818, 4.702, 23.885], [9.733, 1.153, 19.498], [4.521, 6.451, 23.515], [5.773, 2.952, 21.93], [10.417, 9.759, 19.93], [8.239, 4.574, 16.206], [5.191, 0.835, 16.028], [3.376, 8.202, 23.937], [2.554, 0.662, 17.407], [0.569, 1.204, 23.88], [2.191, 6.246, 18.142], [9.729, 7.829, 19.88], [0.095, 3.715, 14.862], [3.096, 9.8, 18.924], [3.049, 9.953, 22.125], [8.298, 9.954, 22.128], [5.817, 8.202, 23.89], [10.437, 4.882, 16.713], [0.105, 0.605, 13.273], [10.316, 7.498, 13.801], [9.822, 3.405, 20.001], [9.385, 8.841, 15.98], [2.486, 8.537, 12.788], [5.013, 6.448, 10.392], [10.441, 1.1, 15.882], [7.838, 0.855, 15.892], [2.05, 7.362, 15.102], [6.766, 6.754, 18.306], [4.905, 6.094, 16.43], [6.236, 3.884, 11.578], [8.866, 3.135, 11.697], [1.447, 9.668, 15.182], [3.951, 3.684, 13.214], [1.667, 6.771, 11.665], [8.729, 2.569, 14.543], [2.035, 5.694, 13.575], [1.264, 10.465, 11.364]]}, "structure_after_r2SCAN": {"cell_angstrom": [10.5, 10.5, 29.0], "elements": "O O O Si O Si Si Si Si O O O Si O O Si O O Si O Si O O Si O Si O Si O Si O O O O O Si O O Si O Si O O O O O O Si O O O O O O O Si O Si Si Si Si O Si O O O O O Si O O O O Hf O Hf Hf O O O O O O O O O Hf Hf O O O Hf O Hf O O O O Hf O Hf O O O Hf O Hf Hf O O O O Hf Hf Hf O Hf Hf O Hf O O O Hf Hf Hf O O O Hf O Hf O O O O O O O O Hf O O O Sm O O Sm La O La O O La O O O O O O Sm La O Sm", "tags": "10100111100101111100001100001000111111010101001000010001111010110101010022122122122221112121112222212211211121221221111211112212122111212111122211111111111111111111", "positions_angstrom": [[2.727, 5.201, 10.098], [8.64, 5.703, 7.339], [5.014, 9.407, 11.879], [5.654, 4.928, 6.53], [6.681, 10.021, 8.639], [6.137, 1.018, 8.944], [9.109, 8.148, 10.605], [1.207, 0.187, 14.693], [1.572, 4.764, 9.061], [6.353, 4.644, 7.976], [8.553, 8.902, 7.221], [4.498, 8.638, 14.39], [1.719, 0.686, 8.32], [6.613, 3.287, 14.244], [10.1, 5.336, 11.958], [4.677, 0.487, 11.598], [7.042, 1.459, 17.887], [2.499, 9.841, 8.897], [2.967, 1.622, 5.751], [2.766, 3.223, 5.44], [8.082, 9.222, 8.718], [2.188, 3.916, 7.809], [6.992, 9.268, 17.685], [4.183, 8.341, 12.811], [8.873, 7.211, 5.192], [7.969, 4.474, 8.186], [9.904, 9.843, 5.18], [2.728, 4.519, 6.394], [8.041, 7.692, 9.405], [0.227, 0.651, 5.721], [0.451, 7.987, 6.562], [4.494, 1.259, 5.258], [8.103, 5.525, 13.638], [9.009, 9.743, 10.001], [8.076, 4.459, 9.782], [3.35, 8.451, 8.924], [1.178, 1.272, 9.686], [3.154, 0.727, 11.933], [8.563, 2.838, 5.798], [4.955, 0.875, 10.025], [8.208, 5.837, 5.768], [7.262, 1.955, 9.707], [2.876, 1.287, 7.345], [1.126, 3.142, 12.194], [8.455, 3.114, 7.412], [5.592, 3.574, 5.664], [3.01, 7.848, 10.369], [9.53, 8.482, 6.008], [0.432, 0.506, 7.337], [6.58, 5.996, 5.721], [1.726, 0.815, 5.059], [0.189, 8.018, 10.817], [4.114, 5.325, 6.655], [0.811, 6.047, 8.348], [7.326, 1.817, 5.383], [9.204, 6.414, 12.891], [5.725, 1.344, 12.561], [5.668, 2.937, 12.956], [6.969, 0.232, 16.82], [1.43, 6.865, 7.096], [7.652, 3.165, 10.7], [1.761, 5.754, 5.945], [10.432, 3.797, 11.386], [0.341, 4.027, 9.838], [8.563, 4.352, 5.113], [4.604, 6.837, 12.369], [5.712, 1.647, 7.497], [4.926, 8.134, 8.836], [5.797, 2.002, 5.926], [8.39, 7.447, 11.89], [2.737, 7.598, 7.726], [9.898, 2.016, 5.417], [8.708, 2.235, 22.059], [10.182, 9.234, 23.444], [7.371, 7.09, 15.813], [10.184, 2.234, 23.444], [2.345, 7.484, 22.341], [0.733, 2.519, 18.012], [0.978, 3.982, 23.811], [3.458, 5.734, 22.056], [4.789, 3.133, 18.664], [6.179, 5.736, 21.862], [9.037, 0.486, 23.872], [3.786, 3.984, 23.87], [8.706, 5.738, 22.06], [2.743, 3.766, 15.928], [6.046, 1.898, 19.552], [3.821, 10.09, 15.649], [0.977, 7.485, 23.814], [5.122, 7.982, 19.164], [6.178, 9.235, 21.863], [6.575, 9.232, 19.786], [4.014, 8.364, 16.947], [8.401, 5.793, 19.636], [0.931, 2.234, 21.856], [6.226, 0.484, 23.819], [3.46, 2.235, 22.056], [9.037, 7.487, 23.873], [4.932, 2.233, 23.446], [4.968, 0.136, 19.498], [7.595, 0.486, 22.348], [3.785, 0.485, 23.869], [2.606, 1.054, 14.696], [0.472, 6.554, 16.327], [7.597, 3.985, 22.346], [0.601, 9.027, 17.889], [3.883, 4.325, 17.38], [1.277, 5.813, 19.631], [0.929, 9.233, 21.857], [1.814, 4.042, 20.294], [0.929, 5.735, 21.857], [9.038, 3.987, 23.871], [5.952, 7.336, 17.213], [7.593, 7.486, 22.349], [2.347, 3.983, 22.341], [2.091, -0.115, 19.857], [2.266, 3.356, 13.871], [1.038, 0.591, 17.847], [7.883, 3.883, 20.214], [4.929, 9.234, 23.447], [2.205, 7.712, 20.044], [7.458, 0.494, 20.295], [10.082, 4.853, 18.872], [7.178, 5.051, 15.291], [2.346, 0.485, 22.34], [10.182, 5.735, 23.444], [7.63, 7.621, 20.293], [6.226, 3.984, 23.816], [10.142, 0.43, 19.42], [4.93, 5.733, 23.446], [6.181, 2.234, 21.862], [10.844, 9.038, 19.862], [8.584, 4.014, 16.061], [5.546, 0.356, 16.065], [3.784, 7.484, 23.868], [2.979, 0.144, 17.447], [0.977, 0.485, 23.812], [2.522, 5.559, 18.026], [10.093, 7.151, 19.837], [0.382, 3.083, 14.744], [3.498, 9.235, 18.898], [3.457, 9.235, 22.056], [8.706, 9.236, 22.06], [6.225, 7.484, 23.821], [10.826, 4.308, 16.624], [0.293, 0.261, 13.372], [10.212, 7.28, 13.782], [10.155, 2.704, 19.954], [9.657, 8.325, 15.885], [2.542, 8.397, 12.819], [5.052, 6.401, 10.21], [10.733, 0.6, 15.952], [8.161, 0.152, 15.754], [2.472, 6.961, 15.288], [7.13, 6.064, 18.211], [5.176, 5.537, 16.381], [6.408, 3.646, 11.624], [9.023, 2.904, 11.579], [1.737, 9.224, 15.222], [4.172, 3.409, 13.177], [1.761, 6.566, 11.762], [8.995, 1.98, 14.482], [2.123, 5.33, 13.722], [1.332, 10.219, 11.276]]}, "notes_on_the_results": {"known_limit": "Where our DFT code holds a lanthanide's 4f shell in the core, it uses pslibrary's PAW files with an added f projector. That projector was set by agreement with VASP, so a repeat in VASP isn't wholly independent. "}, "run_times": ["melt and quench of 2 cells with the learned potential PET-MAD, 64 runs (164 atoms): 2,513 to 6,662 s each on 4 vCPUs (AMD EPYC, Intel Xeon).", "r²SCAN relaxation in our DFT code, 128 runs (164 atoms): 166 to 1,082 s each on 16 vCPUs (AMD EPYC, Intel Xeon).", "HSE06 single point in our DFT code, 4 runs (164 atoms): 564 to 1,004 s each on 16 vCPUs (AMD EPYC, Intel Xeon)."]}